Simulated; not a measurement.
{"formula": "BaMoO3", "space_group": "P4/mmm", "property": "phonon spectrum", "method": {"name": "harmonic phonons by finite displacements in r²SCAN+U", "program": "Our DFT code for the forces and phonopy 4.13 for the interpolation, with our own scripts for the force constants and sums", "known_error": "In our tests of r²SCAN, 11 of 136 crystals with a measured structure had an imaginary mode, and in 7 crystals whose lowest mode was at 20i to 73i cm⁻¹, VASP's lay within 9 cm⁻¹ of it."}, "notes": ["The force constants are from frozen waves at 6 distinct wavevectors, on a superlattice that is at least 7 Å across.", "The electrons are smeared by 0.15 eV, which weakens any anomaly that comes from the Fermi surface.", "The zone's boundary is listed only where a wave doubles the cell.", "r²SCAN can invent an imaginary mode in a magnetic metal: in our test it gave a stable ferromagnet (hcp Co) a large one, in two programs.", "The k-points can move a metal's low modes far: in our tests a denser mesh raised one by half in one metal, and made a large imaginary one real in another.", "The spectrum is that of this magnetic state, and weak moments that the real metal lacks could hide an instability.", "The dispersion's lines are in the reciprocal axes of the conventional cell, and run from Γ up to the wave that doubles the primitive cell. A point with * is interpolated, which is least sure for the lowest branches, and can make a real mode imaginary. On a superlattice under 10 Å across, a low mode with * can be off by half or more, as one was in our test of HfVGe.", "A negative frequency is an imaginary one.", "The remaining notes are on the crystal's structure and ground state.", "r²SCAN+U can choose the wrong magnetic order, or give one to a crystal that really has none.", "With a U, an order of the d orbitals can distort a crystal far more than it really does."], "caution": "Some of these results are doubtful; see the notes after them.", "structure": {"cell": {"a": 4.133, "c": 3.968}, "sites": [["Ba", "1a", 0, 0, 0], ["Mo", "1d", 0.5, 0.5, 0.5], ["O", "1c", 0.5, 0.5, 0], ["O", "2e", 0, 0.5, 0.5]], "relaxed_in": "r²SCAN+U (U = 2.7 eV on Mo)", "starting_structure": "a calculated one from the Materials Project"}, "values": {"has_imaginary_modes": null, "most_imaginary_frequency_cm-1": null, "most_imaginary_at": null, "highest_frequency_cm-1": null, "optical_frequencies_at_gamma_cm-1": null, "frequencies_at_zone_boundary_cm-1": null, "dispersion_cm-1": null, "density_of_states": null, "mean_frequency_cm-1": null, "zero_point_energy_meV_per_atom": null, "vibrational_entropy_J_per_K_mol_atoms": null, "isochoric_heat_capacity_J_per_K_mol_atoms": null}, "measured": ["The measured heat capacity is 20.68 ± 0.62 J/(K·mol of atoms), at 298 K, by thermal-relaxation calorimetry (Smith et al., Journal of the European Ceramic Society, 2021).", "The measured standard entropy is 22.26 ± 0.56 J/(K·mol of atoms), at 298 K, from the low-temperature heat capacity (Smith et al., Journal of the European Ceramic Society, 2021).", "A measured heat capacity is at constant pressure, and so tends to lie above one at constant volume. It also includes any share of the spins and of the conduction electrons.", "A measured entropy includes any share of the spins and of the conduction electrons, and what expansion adds, which a value at a fixed volume leaves out."], "ground_state": {"method": "r²SCAN+U", "program": "our DFT code", "energy_above_hull_meV_per_atom": 20, "magnetic_order": "antiferromagnetic"}, "notes_on_the_results": {"notes": ["There are imaginary modes at 3 of the 6 wavevectors that were calculated. The lowest calculated mode is 1751i cm⁻¹ at A. It has 100% of its kinetic energy on O. O moves furthest. So the crystal, as calculated, would distort at 0 K.", "The sums over the modes don't count as values, since they need every mode to be real. With every imaginary mode, which is 5.6% of all, taken as a real one of the same size, the sums over the zone give a mean frequency of 317 cm⁻¹, a zero-point energy of 59.0 meV per atom, and at 298 K an entropy of 22.2 and a heat capacity of 20.1 J/(K·mol of atoms).", "With a Hubbard U, so large an imaginary mode probably means that the electrons' calculated state is itself unstable, or nearly so, to an order of charges or orbitals that its cell or symmetry leaves out. It then doesn't show that the real crystal distorts. So none of its frequencies counts as a value.", "It's calculated as a metal, without LO–TO splitting, so if the real crystal has a gap, the top of each band of modes may be too low.", "The forces are those of its calculated antiferromagnetic order at 0 K.", "Its d or f orbitals are ordered, and how its modes split depends on which of their states the search found.", "The remaining notes are on the crystal's structure and ground state.", "The crystal's relaxation began in space group Pm-3m with 5 atoms in the primitive cell, and didn't keep that symmetry.", "The crystal lies 20 meV per atom above another structure of this formula, one built by analogy with a form of SrMoO₃, in space group P4/mmm too but with its atoms arranged differently.", "Against the structure on which the magnetic orders were first compared, the lowest one's relaxation strains the crystal by up to 2.9%.", "The crystal comes out as a metal with its U, which suits insulators: a U favours moments, and an order of charges or orbitals that would open a gap can be missed."]}, "run_times": {"this_property": ["Our DFT code, r²SCAN+U single point, 21 runs (spin-polarised): from 16 s (10 atoms, 720 k-points) to 12 min (20 atoms, 360 k-points) on 16 vCPUs, summing to 56 min.", "phonopy, phonon spectrum and thermal properties from given force constants (5 atoms): 1 s on 4 vCPUs (Intel Xeon).", "phonopy, phonon density of states from given force constants (5 atoms): 1 s on 4 vCPUs (Intel Xeon).", "phonopy, phonon dispersion from given force constants (5 atoms): 1 s on 4 vCPUs (Intel Xeon).", "Together these used 15 vCPU-hours."]}}